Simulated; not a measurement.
{"formula": "Fe3C", "space_group": "Pnma", "property": "optical response and colour of a metal", "method": {"name": "r²SCAN", "program": "dft", "known_error": "In our tests on 21 metals, its reflectance near 633 nm missed the measured one by 4 percentage points in the median, but by 19 to 28 in copper, TiN and AuAl₂, and in an earlier test by 38 in VN."}, "notes": ["The spectrum is that of independent particles, without local fields or spin–orbit coupling. The free electrons' damping isn't calculated, but taken as 0.1 eV. The transitions between bands are smeared by 0.1 eV, and their lifetimes, which would smooth peaks and dips, are left out.", "A reflectance is a flat surface's at normal incidence, and the colour is that of its mirror reflection in daylight. They and ε are means over polarisations. The film is free-standing and has that mean ε, and the sunlight is AM1.5G. The sphere is far smaller than the wavelength, and a value for a range is a mean over photon energy.", "These are the figures of the magnetic order that is given, and can change much with that order. The plasma energy and colour can be far off if the moments are false.", "The lowest plasmon is taken as the first energy at which ε₁ rises through zero with an ε₂ under 2, or under 5 if that zero is sharp. The strongest peak of energy loss can lie far higher. Over 8 eV ε₁ often grazes zero, so the plasmon can be many eV wide, and another zero could have counted. Its energy hasn't been tested against measurement.", "The remaining notes are on the crystal's structure and ground state.", "A real form can lie above another if it is made at high pressure or temperature. DFT can also misrank two forms, as r²SCAN puts rutile above anatase, and hcp Co above bcc.", "r²SCAN puts the magnetic metals Cr, Fe and Co too low in energy beside many of their compounds, so one that has been made can seem unstable, most of all where that element is among its competing phases.", "r²SCAN can give a metal moments that are too large, or that the real one lacks, and can choose the wrong order."], "caution": "The crystal's structure or ground state is in some doubt; see the notes after the results.", "values": {"unscreened_plasma_energy_of_free_electrons_eV": 3.45, "least_unscreened_plasma_energy_over_polarisations_eV": 3.4, "polarisation_of_plasmon_and_onset": "none, as they are those of the mean ε", "lowest_plasmon_eV": 22.03, "interband_onset_eV": null, "reflectance_percent": {"450 nm": 54, "550 nm": 57, "633 nm": 60, "650 nm": 60}, "permittivity_at_633_nm": {"ε1": -3.2, "ε2": 25}, "interband_ε2": {"0.5 eV": 70, "0.75 eV": 61, "1 eV": 45, "1.25 eV": 39, "1.5 eV": 32, "2 eV": 24, "3 eV": 15, "5 eV": 7.5}, "plasmonic_quality_−ε1/ε2_at_633_nm": 0.13, "colour_CIELAB": {"L*": 81, "a*": 0, "b*": 4, "C*": 4}, "sunlight_absorbed_by_an_opaque_piece_percent": 39, "daylight_through_a_10_nm_film_percent": 20, "width_of_hyperbolic_range_eV": 0.0, "absorption_of_a_small_sphere_in_water_um2_per_um3": {"400 to 700 nm": 14, "700 to 1350 nm": 4.2}, "mean_interband_ε2_from_800_to_2500_nm": 48}, "structure": {"cell": {"a": 5.172, "b": 6.53, "c": 4.559}, "sites": [["Fe", "4c", 0.0394, 0.25, 0.1654], ["Fe", "8d", 0.1748, 0.0618, 0.6631], ["C", "4c", 0.3738, 0.25, 0.9386]], "relaxed_in": "r²SCAN", "starting_structure": "a measured one from the Crystallography Open Database"}, "ground_state": {"method": "r²SCAN", "program": "dft", "energy_above_hull_meV_per_atom": 157, "magnetic_order": "ferromagnetic"}, "notes_on_the_results": {"notes": ["The free electrons' plasma energy is 3.45 eV (3.4 along a, 3.5 along b and 3.4 along c). The mean ε₁ first rises through zero at 9.89 eV, but with an ε₂ of 3.0 that is too damped to count as a plasmon. With such a loss a zero counts only if its width is under a fifth of its energy, and this one's width is 4.94 eV. The lowest zero that is sharp, or has little loss, is the plasmon at 22.03 eV.", "The mean ε₂ of the transitions between bands is already over 1 at 0.3 eV, the lowest energy that is looked at, so no onset is given. A clear window, in which it stays under 1 just above the plasmon, is looked for only where the plasmon lies under 5 eV.", "At 633 nm, depending on the polarisation, it reflects 59% along a, 59% along b and 62% along c, a contrast of 3 points.", "The absorption of a small sphere of it in water has no strong, clear peak between 0.5 and 5 eV, but rises to 65 μm² per μm³ by 5 eV. The sphere's plasmon needs ε₁ near −3.5 and a small ε₂.", "From 5.48 eV to 5.86 eV, ε₁ is negative for one polarisation and positive for another, and that is the widest of several such stretches. But to count as hyperbolic it has to be larger in size than ε₂ in both, and no such range is 0.05 eV wide. Within that stretch it comes nearest at 5.68 eV, where ε is 0.54 + 7.2i along a, −1.4 + 8.5i along b and −0.74 + 7.5i along c.", "The remaining notes are on the crystal's structure and ground state.", "Another structure of this formula, one from the Materials Project in space group P6_322, lies 8 meV per atom below the crystal."]}, "run_times": {"this_property": ["r²SCAN single point with independent-particle optics (16 atoms, 560 k-points, 113 empty bands, spin-polarised): 32 min on 16 vCPUs (AMD EPYC)."]}}